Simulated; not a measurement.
{"formula": "Ag3Sn", "space_group": "I4/mmm", "property": "surface energy and work function", "of": {"face": "(1 0 1)", "terminations": ["Ag, with Ag at 0.95 Å and Sn at 1.89 Å beneath it as cut", "Ag, with Sn at 0.95 Å beneath it as cut"]}, "method": {"name": "r²SCAN on a slab", "program": "dft", "known_error": "In our r²SCAN tests, work functions were 0.2 eV too low on average and up to 0.7 (37 faces of 16 crystals), and five elements' mean surface energies within 21% of measurement; compounds' are untested."}, "notes": ["The surface stress is rough: in our test on one face of a metal, it went from 0.8 to 1.9 N/m with the mesh and the thickness.", "The cut breaks 30.1 Ag–Ag (2.98 to 3.00 Å) and 20.1 Ag–Sn (2.98 to 3.00 Å) bonds per nm², for the two new faces together.", "The slab's two sides differ, so its energy and stress are their means, and any pair of numbers is in the order of the terminations.", "The slab is bare and stoichiometric. A learned potential (PET-OMat) chose its cut and starting positions, from which r²SCAN relaxed it, with its middle held. A reconstruction may have been missed, and no other thickness was tried.", "The values leave out spin–orbit coupling.", "The remaining notes are on the crystal's structure and ground state.", "r²SCAN puts grey tin, the reference for Sn, about 0.1 eV per atom too far below white tin, the metal (against the real difference in Mehl et al., arXiv:2010.07168). So a metal's formation energy can be about 0.1 eV too high for each Sn atom, as our fit to measured intermetallics also finds, with a wide scatter. That changes its energy above the hull only where elemental Sn is a competing phase."], "caution": "The crystal's structure or ground state is in some doubt; see the notes after the results.", "structure": {"cell": {"a": 4.24, "c": 8.396}, "sites": [["Ag", "2a", 0, 0, 0], ["Ag", "4d", 0, 0.5, 0.25], ["Sn", "2b", 0, 0, 0.5]], "relaxed_in": "r²SCAN", "starting_structure": "a calculated one from the Alexandria database", "slab": {"atoms": 16, "thickness_A": 15.1, "surface_cell": {"a": 4.24, "b": 5.16, "gamma": 114.3}}}, "values": {"mean_surface_energy_J_per_m2": 0.83, "work_function_eV": [4.05, 4.22], "mean_tensile_surface_stress_averaged_over_directions_N_per_m": 0.7, "outer_atoms_move_out_from_slab_middle_A": [{"Ag": -0.27}, {"Ag": -0.28}]}, "ground_state": {"method": "r²SCAN", "program": "dft", "energy_above_hull_meV_per_atom": 42, "magnetic_order": "none"}, "notes_on_the_results": {"notes": ["Another cut of this face gives 0.81 J/m².", "Another cut of this face gives 0.79 J/m².", "The remaining notes are on the crystal's structure and ground state.", "Another structure of this formula, one built by analogy in space group Cmcm, lies 23 meV per atom below the crystal.", "Another structure of this formula, a measured one (COD 9011118) in space group Pmmn, lies 21 meV per atom below the crystal."]}, "run_times": {"this_property": ["The learned potential PET-OMat, first guess at the structure, which DFT may not use (4 atoms): 15 s on 4 vCPUs (Intel Xeon).", "The learned potential PET-OMat, screening and relaxations of candidate slabs, 3 runs (at most 112 atoms): from 24 s (1 face) to 1.8 min (13 faces) on 16 vCPUs, summing to 2.7 min.", "r²SCAN relaxation in a fixed cell, 6 runs (cell with vacuum): from 22 s (16 atoms, 81 k-points, 4 steps) to 2.8 min (32 atoms, 35 k-points, 4 steps) on 16 vCPUs, summing to 5.8 min.", "r²SCAN single point, 7 runs: from 25 s (16 atoms, 169 k-points, cell with vacuum) to 2.0 min (24 atoms, 110 k-points, cell with vacuum) on 16 vCPUs, summing to 6.9 min.", "r²SCAN single point, 4 runs: from 52 s (4 atoms, 2,704 k-points) to 1.7 min (16 atoms, 169 k-points, cell with vacuum) on 4 vCPUs (Intel Xeon), summing to 5.5 min.", "Together these used 4.5 vCPU-hours.", "These runs were for 6 cuts of its faces together."]}}